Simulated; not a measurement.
{"formula": "Ag2ZnSiO4", "space_group": "I-4", "property": "relaxed structure and formation energy", "method": {"name": "r²SCAN", "program": "dft", "known_error": "On oxides and halides in our tests, it missed measured formation enthalpies by 0.07 eV per atom and volumes by 1% on average. Its competing phases and elements may have used any of our builds. Put on one zero, their energies agreed within 0.13 meV per atom in nine of ten, but about one magnetic run in fifty ended in another state."}, "notes": ["A learned potential took the relaxation's first steps, and DFT finished it. No distortion of lower symmetry was looked for, except any that an order of spins or orbitals brings, so the crystal may be unstable against one.", "The hull is built from a list of measured and predicted phases of these elements, in the same method. Most of those were relaxed by a learned potential and then loosely by DFT, which in a few left the potential's cell as it was.", "In our tests the cohesive energies of 22 transition metals missed by 0.4 eV per atom on average, and a compound carries its elements' errors in proportion.", "A label such as Ag1 counts that element's sites, in the structure's order.", "The formation energy is relative to fcc Ag, hcp Zn, diamond Si and O₂ molecules.", "r²SCAN puts Cu's and Ag's filled d levels too high, so such a compound's gap is typically 0.8 to 1.5 eV too narrow, and can close."], "structure": {"cell": {"a": 4.996, "c": 8.272}, "sites": [["Ag", "2a", 0, 0, 0], ["Ag", "2c", 0, 0.5, 0.25], ["Zn", "2b", 0, 0, 0.5], ["Si", "2d", 0, 0.5, 0.75], ["O", "8g", 0.1519, 0.2773, 0.6376]], "relaxed_in": "r²SCAN", "before_relaxation": {"source": "a calculated one from the Alexandria database", "space_group": "I-4", "cell": {"a": 5.045, "c": 8.486}, "sites": [["Ag", "2a", 0, 0, 0], ["Ag", "2c", 0, 0.5, 0.25], ["Zn", "2b", 0, 0, 0.5], ["Si", "2d", 0, 0.5, 0.75], ["O", "8g", 0.1519, 0.2775, 0.6385]]}}, "values": {"formation_energy_eV_per_atom": -1.603, "energy_above_hull_meV_per_atom": 14, "cohesive_energy_eV_per_atom": 4.51, "band_gap_eV": 0.89, "gap_is_direct": false, "least_direct_gap_eV": 1.26, "density_g_per_cm3": 6.0, "volume_Å3_per_atom": 12.91, "magnetic_order": "none", "dimensions_of_bonding": 3, "is_polar": false, "nearest_neighbours_Å": {"Si–O": 1.64, "Zn–O": 1.95, "Ag–O": 2.36}, "neighbours": {"Ag1": "4 O at 2.36 Å [AgO₄ tetrahedron, angles 103 to 122°]", "Ag2": "4 O at 2.41 Å [AgO₄, with angles of 99 and 135°]", "Zn": "4 O at 1.95 Å [ZnO₄ tetrahedron]", "Si": "4 O at 1.64 Å [SiO₄ tetrahedron]", "O": "1 Si at 1.64 Å, 1 Zn at 1.95 Å (Si–O–Zn 129°) and 2 Ag at 2.36 and 2.41 Å"}, "shortest_distances_of_other_pairs_Å": {"Ag–Ag": 3.24, "Ag–Zn": 3.24, "Ag–Si": 3.24, "Zn–Si": 3.24}, "lowest_mixture_of_other_formulas": [{"formula": "Ag4SiO4", "space_group": "P4_2/n", "share_of_atoms": 0.562, "formation_energy_eV_per_atom": -1.114, "structure_is_from": "the Materials Project"}, {"formula": "Zn2SiO4", "space_group": "R-3", "share_of_atoms": 0.438, "formation_energy_eV_per_atom": -2.263, "structure_is_from": "the Materials Project"}], "energy_above_that_mixture_meV_per_atom": 14}, "measured": ["Measured on ZnSiAg2O4 (Pc): volume 12.98 Å³/atom (diffraction)."], "notes_on_the_results": {"notes": ["Through its 4 O, each Ag shares corners with 4 Ag (Ag–O–Ag 86°), 4 Zn and 4 Si. Through its 4 O, Zn shares corners with 8 Ag and 4 Si. Through its 4 O, Si shares corners with 8 Ag and 4 Zn.", "Another structure of this formula, a measured one (COD 1509701) in space group Pc, lies 1 meV per atom above the crystal, which counts as a tie, and has nearly the same volume.", "No lower state came from starting with parallel or opposed spins.", "The band gap is indirect, from a point near k = (0.58, 0.09, 0) to Γ. The least direct gap lies at Γ. Here k is in the reciprocal axes of the conventional cell."]}, "run_times": {"relaxation_and_ground_state": ["The learned potential PET-MAD, first guess at the structure, which DFT may not use (8 atoms): 10 s on 4 vCPUs (Intel Xeon).", "r²SCAN single point, 5 runs (8 atoms): from 6 s (5×5×5 k-mesh, light settings) to 15 s (8×8×8 k-mesh) on 4 vCPUs (AMD EPYC), summing to 51 s.", "r²SCAN relaxation (8 atoms, 6×6×6 k-mesh, 5 steps): 13 s on 4 vCPUs (AMD EPYC).", "r²SCAN single point with band energies, 2 runs (8 atoms, 245 k-points): 9 s (bands at 13 k-points) and 24 s (bands at 169 k-points) on 4 vCPUs (AMD EPYC).", "Together these used 7.1 vCPU-minutes."]}}